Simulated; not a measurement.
{"formula": "Ti10Ge3Sb3", "space_group": "P-62m", "property": "plasma frequency and Fermi velocity", "method": {"name": "r²SCAN", "program": "The DFT code and BoltzTraP2 26.3.1", "known_error": "In our tests on 28 metals, its plasma frequencies missed the measured ones by 13% in the median and were mostly too high, most of all in the magnets Fe and FeSn, at 1.7 and 2.6 times the measured."}, "notes": ["BoltzTraP2 interpolated the bands from 171 irreducible k-points. The sums over the Fermi surface are at 300 K, without spin–orbit coupling. The plasma frequency is Drude's, unscreened. All electrons are taken to have one mean free path λ, which isn't calculated. Correlations that make electrons heavier are left out.", "These are the figures of the magnetic order that is given, and can change much with that order."], "caution": "The crystal's structure or ground state is in some doubt; see the notes after the results.", "structure": {"cell": {"a": 7.784, "c": 5.31}, "sites": [["Ti", "3f", 0.2582, 0, 0], ["Ti", "3g", 0.7672, 0, 0.5], ["Ti", "4h", "1/3", "2/3", 0.2384], ["Ge", "3f", 0.6189, 0, 0], ["Sb", "3g", 0.3995, 0, 0.5]], "relaxed_in": "r²SCAN", "starting_structure": "a calculated one from the Alexandria database"}, "values": {"plasma_frequency_eV": 2.11, "rms_fermi_velocity_1e5_m_per_s": 2.09, "resistivity_times_mean_free_path_1e-16_ohm_m2": 25.4, "lowest_plasma_frequency_eV": 1.55, "highest_plasma_frequency_eV": 2.93, "resistivity_times_mean_free_path_along_best_axis_1e-16_ohm_m2": 14.3, "resistivity_times_mean_free_path_along_worst_axis_1e-16_ohm_m2": 41.2, "spin_polarisation_of_current_percent": -12}, "ground_state": {"method": "r²SCAN", "program": "dft", "energy_above_hull_meV_per_atom": 59, "magnetic_order": "ferromagnetic", "kind_of_order_is_decided_in_this_method": false}, "notes_on_the_results": {"notes": ["The plasma frequency is 1.55 eV in the ab plane and 2.93 along c, with a root mean square of 2.11.", "The resistivity times λ is 41.2 × 10⁻¹⁶ Ω m² in the ab plane and 14.3 along c, with a harmonic mean of 25.4.", "The mean plasma frequency is 1.40 eV for the majority spin and 1.58 eV for the minority spin, which add in squares. In these sums the two spins have 0.37 and 0.31 states per eV and atom, with root-mean-square velocities of 1.89 and 2.31 × 10⁵ m/s. With one relaxation time, the current's spin polarisation is 12%, in favour of the minority spin.", "The remaining notes are on the crystal's structure and ground state.", "The magnetic order is undecided, since the lowest states are too close to rank with confidence. DFT often gives a metal weak moments that the real one lacks, so this one's may not be real."]}, "run_times": {"this_property": ["r²SCAN single point with band energies, 5 runs (16 atoms, 490 k-points, spin-polarised): from 38 s (bands at 35 k-points) to 2.2 min (bands at 320 k-points) on 16 vCPUs (AMD EPYC), summing to 7.0 min.", "BoltzTraP2, band interpolation and Boltzmann transport, 3 runs (16 atoms): from 4 s (19 bands, 35 irreducible k-points) to 5 s (20 bands, 171 irreducible k-points) on 4 vCPUs (AMD EPYC), summing to 13 s.", "Together these used 1.9 vCPU-hours."]}}